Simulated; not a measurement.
{"formula": "SnTaS3", "space_group": "Pnma", "property": "electric field gradients and quadrupole couplings", "method": {"name": "r²SCAN+rVV10", "program": "dft", "known_error": "In our tests on 74 crystals, 83 quadrupole couplings of various elements lay typically 10% from the measured ones, and within 25% four times in five, though small ones can be far off."}, "notes": ["The gradients are for atoms at rest. Vzz is the tensor's principal value of largest size. A coupling is the size of eQVzz/h, for the isotope's tabulated quadrupole moment Q (Stone, IAEA, INDC(NDS)-0833, 2021). A site's number counts its element's sites in the structure's order.", "Spin–orbit coupling is left out, which can move the gradients at and beside Sn and Ta. In our tests it moved some heavy elements' by next to nothing, and Bi's in Bi₂Se₃ by over half."], "caution": "Some of these results are doubtful; see the notes after them.", "values": {"sites": {"Sn": {"Vzz_1e21_V_per_m2": -12.7, "asymmetry": 0.83}, "Ta": {"Vzz_1e21_V_per_m2": 11.6, "asymmetry": 0.97, "isotope": "181Ta", "quadrupole_coupling_size_MHz": 886, "highest_NQR_line_MHz": 171}, "S1": {"Vzz_1e21_V_per_m2": -1.37, "asymmetry": 0.78, "Vzz_axis": "at 60° to its shortest bond (to Ta)", "isotope": "33S", "quadrupole_coupling_size_MHz": 2.3, "highest_NQR_line_MHz": 1.26}, "S2": {"Vzz_1e21_V_per_m2": 1.98, "asymmetry": 0.52, "Vzz_axis": "at 74° to its shortest bond (to Ta)", "isotope": "33S", "quadrupole_coupling_size_MHz": 3.32, "highest_NQR_line_MHz": 1.73}, "S3": {"Vzz_1e21_V_per_m2": -5.22, "asymmetry": 0.74, "Vzz_axis": "at 17° to its shortest bond (to Ta)", "isotope": "33S", "quadrupole_coupling_size_MHz": 8.76, "highest_NQR_line_MHz": 4.76}}}, "structure": {"cell": {"a": 8.723, "b": 3.505, "c": 14.112}, "sites": [["Sn", "4c", 0.0333, 0.25, 0.1677], ["Ta", "4c", 0.1373, 0.25, 0.547], ["S", "4c", 0.0329, 0.25, 0.386], ["S", "4c", 0.177, 0.25, 0.998], ["S", "4c", 0.2598, 0.25, 0.707]], "relaxed_in": "r²SCAN+rVV10", "starting_structure": "a calculated one from the Alexandria database"}, "ground_state": {"method": "r²SCAN+rVV10", "program": "dft", "energy_above_hull_meV_per_atom": 62, "magnetic_order": "none"}, "notes_on_the_results": {"notes": ["At S1, a coarser mesh of k-points changes the gradient by 5%.", "By Löwdin's projections, S1's p orbital along the axis of Vzz holds 1.51 electrons, and the two across it 1.50 each on average; S2's p orbital along the axis of Vzz holds 1.49 electrons, and the two across it 1.55 each on average; S3's p orbital along the axis of Vzz holds 1.63 electrons, and the two across it 1.47 each on average. These counts move charge from anions to cations, so they compare only between sites with like neighbours, and to about 0.03 electron. In our tests an imbalance of under 0.2 electron followed the gradient poorly.", "At Sn and Ta, a coarser mesh of k-points may change the gradient by up to a quarter, or by 0.04 × 10²¹ V/m² where it is small.", "Where the asymmetry is near 1, Vzz's sign and axis say little."]}, "run_times": {"this_property": ["r²SCAN+rVV10 single point with electric field gradients, 2 runs (20 atoms): 17 s (210 k-points) and 31 s (468 k-points) on 16 vCPUs (Intel Xeon).", "r²SCAN+rVV10 single point (20 atoms, 210 k-points): 35 s on 16 vCPUs (Intel Xeon).", "Together these used 22 vCPU-minutes."]}}